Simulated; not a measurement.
{"material": "amorphous Hf₅₉Nb₂₉Y₁₂ oxide", "nominal_atomic_percent": {"Hf": 19.12, "Nb": 9.4, "O": 67.59, "Y": 3.89}, "how_its_cells_were_made": "The learned potential PET-MAD-S 1.6 cooled 6 melts of about 100 atoms (starting temperature 4300 to 4500 K) at 95 to 99 K/ps, with its pressure corrected to DFT's, to 45% of their starting temperature, and then to 300 K in a few ps. VASP, in r²SCAN+rVV10 without spin, then relaxed each glass's atoms and volume at 0 K. Springs kept the hot anions from pairing. So fast a quench leaves more disorder than a real glass has, and the composition may really crystallise or unmix.", "cell": "Number 1 of 6. One cell's values scatter about the glass's.", "atoms_in_the_cell": {"Hf": 19, "Nb": 10, "O": 69, "Y": 4}, "structure": {"method": "A learned potential's quench, last relaxed in r²SCAN+rVV10 by our DFT code.", "cubic_cell_side_angstrom": 10.809, "positions_angstrom": {"Hf": [[9.63, 4.99, 6.71], [7.4, 1.76, 9.13], [4.94, 5.56, 5.13], [7.7, 8.57, 1.37], [6.55, 5.27, 0.34], [5.51, 10.04, 10.53], [9.75, 3.37, 2.31], [8.42, 6.2, 3.18], [0.68, 2.02, 5.39], [7.85, 7.7, 6.05], [5.98, 10.15, 7.27], [3.43, 7.21, 1.87], [2.15, 10.07, 0.12], [7.9, 1.61, 5.52], [0.37, 6.88, 1.42], [0.96, 7.24, 8.64], [4.03, 1.82, 5.74], [9.63, 10.36, 7.56], [4.43, 7.24, 9.52]], "Nb": [[2.03, 3.83, 0.04], [6.5, 3.52, 3.14], [4.22, 1.67, 2.08], [9.34, 0.31, 0.37], [2.52, 7.54, 4.92], [3.98, 1.99, 9.28], [2.15, 10.46, 3.71], [6.34, 4.53, 7.8], [2.42, 10.07, 7.63], [8.53, 7.73, 9.34]], "O": [[9.32, 0.87, 9.21], [6.71, 8.36, 10.36], [5.6, 3.78, 1.52], [10.26, 5.36, 2.54], [3.45, 8.77, 3.47], [8.68, 6.42, 7.79], [3.96, 3.75, 9.94], [0.35, 10.78, 0.3], [0.5, 5.99, 7.17], [5.72, 2.71, 7.94], [6.98, 6.75, 1.81], [8.78, 10.28, 1.98], [9.56, 7.78, 2.24], [3.11, 3.11, 2.14], [4.05, 10.67, 6.76], [0.63, 3.46, 1.22], [4.73, 6.32, 0.51], [0.19, 3.45, 6.68], [3.09, 2.23, 7.62], [7.64, 8.85, 7.93], [2.13, 0.49, 5.52], [3.94, 0.73, 3.9], [5.61, 0.66, 8.95], [7.8, 8.07, 3.95], [0.01, 6.77, 10.29], [2.04, 8.42, 6.71], [1.22, 4.31, 9.33], [4.55, 4.63, 6.94], [8.24, 6.29, 10.47], [6.04, 9.66, 1.75], [1.66, 8.42, 1.25], [9.37, 9.04, 5.98], [2.5, 3.05, 5.17], [8.23, 2.88, 3.91], [6.28, 8.98, 5.74], [9.08, 6.04, 5.14], [4.26, 7.44, 5.54], [7.98, 4.43, 1.92], [2.84, 0.17, 1.86], [10.19, 8.58, 8.43], [5.94, 0.98, 5.68], [6.0, 1.6, 2.84], [4.97, 8.94, 8.6], [3.25, 0.04, 9.31], [6.53, 6.01, 6.43], [7.17, 3.74, 9.69], [9.06, 9.05, 10.64], [5.12, 3.39, 4.59], [4.74, 1.16, 0.36], [2.17, 5.65, 1.09], [7.71, 0.59, 7.38], [0.79, 0.11, 7.7], [1.11, 9.01, 4.39], [7.95, 0.1, 4.34], [1.63, 6.81, 3.24], [6.65, 5.28, 3.97], [2.87, 6.4, 8.68], [4.05, 5.95, 3.29], [2.49, 5.65, 5.37], [5.91, 5.89, 9.12], [1.98, 8.9, 9.2], [9.81, 0.97, 5.95], [2.35, 1.96, 10.42], [7.99, 3.63, 6.97], [7.31, 0.38, 10.62], [9.14, 2.05, 0.97], [0.15, 3.19, 3.91], [0.54, 0.53, 3.45], [3.96, 8.73, 0.27]], "Y": [[2.25, 4.47, 7.3], [5.97, 10.17, 3.9], [9.71, 9.62, 3.9], [1.95, 4.56, 3.41]]}}, "density": {"method": "The volume that VASP's r²SCAN+rVV10 gave after the learned potential's quench.", "known_error": "It was 4% from the measured density (root mean square) in 45 oxide glasses and dense films.", "g_per_cm3": 7.6}, "thermal_conductivity": {"method": "Calculated by the harmonic theory of Allen and Feldman, in r²SCAN+rVV10 without spin, by our plane-wave PAW DFT code. That relaxed the cell's atoms again at its volume, to 0.003 eV/Å, and found its force constants by perturbation theory, at 500 eV and Γ. They were interpolated to 4×4×4 wavevectors, with the long-ranged forces of the Born charges. A mode's diffusivity sums its couplings to the others by the heat flux, and we gave that sum's delta function a Gaussian's standard deviation of 1.1 meV, which is four spacings of the lower half of the modes. The modes have Bose–Einstein statistics, and the structure is frozen at every temperature. Anharmonicity, the long free paths of sound waves, any electrons' heat and a film's interfaces are left out.", "known_error": "It usually reads low, and it failed its check on films. For about 55 bulk oxide glasses at room temperature, it gave a median 0.8 of the measured value, and 0.65 to 1.1 for eight in ten. About a quarter of those were measured as diffusivities, which we multiplied by our own heat capacities. For 19 oxide and nitride films the median was 0.8 too, but that range was 0.5 to 1.6, and it predicted the changes between one laboratory's films no better than assuming none. In–Zn and In–Ga–Zn oxides read 0.45 to 0.75, and no oxide of Hf or Zr could be checked. Other temperatures are nearly unchecked, and the cold values can be much lower still, as Si₃N₄'s was at 100 K.", "cautions": ["Some of these results are doubtful; see the notes after them."], "at_300_k_w_per_m_k": 0.861, "along_x_y_and_z_at_300_k_w_per_m_k": [0.819, 0.865, 0.899], "by_temperature_w_per_m_k": {"100 K": 0.421, "150 K": 0.584, "200 K": 0.707, "250 K": 0.796, "300 K": 0.861, "400 K": 0.943, "500 K": 0.989, "600 K": 1.02}, "notes_on_the_results": {"cautions": ["In this cell, the Bragg reflections are near or over our limit for a glass, so there may be some crystalline order."]}}, "dielectric_response": {"method": "Perturbation theory in r²SCAN+rVV10 by our DFT code, on a shifted 2×2×2 mesh, with the ions' part from the harmonic modes at Γ. One soft mode can dominate that part in a cell.", "known_error": "These weren't themselves checked against measurements. In 356 oxide cells both constants were a median 2% above those of a method in VASP, whose static constant erred by about 25% against measured oxides. That one was 1.6 to 1.8 times too high for five of nine films with much La or Zr, and only 0.4 to 0.6 of the four highest measured constants, those of Nb₂O₅, SrTa₂O₆, LaLuO₃ and a bismuth borate.", "electronic_dielectric_constant": 4.64, "static_dielectric_constant": 21.8, "mean_born_charges_e": {"Hf": 5.2, "Nb": 5.78, "O": -2.51, "Y": 4.1}}, "run_times": ["r²SCAN+rVV10 relaxation, perturbation theory with a field and Allen–Feldman sums in our DFT code (102 atoms): 876 s on 16 vCPUs (AMD EPYC)."]}